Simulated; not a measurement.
{"formula": "Ca2Pd3ZnGa4", "space_group": "P-4m2", "property": "electric field gradients and quadrupole couplings", "method": {"name": "r²SCAN", "program": "our DFT code", "known_error": "In our tests on 74 crystals, 83 quadrupole couplings of various elements lay typically 10% from the measured ones, and within 25% four times in five, though small ones can be far off."}, "notes": ["The gradients are for atoms at rest. Vzz is the tensor's principal value of largest size. A coupling is the size of eQVzz/h, for the isotope's tabulated quadrupole moment Q (Stone, IAEA, INDC(NDS)-0833, 2021). A site's number counts its element's sites in the structure's order."], "caution": "Some of these results are doubtful; see the notes after them.", "values": {"sites": {"Ca": {"Vzz_1e21_V_per_m2": 1.17, "asymmetry": 0.2, "isotope": "43Ca", "quadrupole_coupling_size_MHz": 1.15, "highest_NQR_line_MHz": 0.246}, "Pd1": {"Vzz_1e21_V_per_m2": 4.51, "asymmetry": 0.0, "isotope": "105Pd", "quadrupole_coupling_size_MHz": 72.0, "highest_NQR_line_MHz": 21.6}, "Pd2": {"Vzz_1e21_V_per_m2": -1.64, "asymmetry": 0.24, "isotope": "105Pd", "quadrupole_coupling_size_MHz": 26.2, "highest_NQR_line_MHz": 7.78}, "Zn": {"Vzz_1e21_V_per_m2": 0.98, "asymmetry": 0.0, "isotope": "67Zn", "quadrupole_coupling_size_MHz": 2.88, "highest_NQR_line_MHz": 0.865}, "Ga1": {"Vzz_1e21_V_per_m2": -1.9, "asymmetry": 0.0, "Vzz_axis": "along c", "isotope": "69Ga", "quadrupole_coupling_size_MHz": 7.87, "highest_NQR_line_MHz": 3.93}, "Ga2": {"Vzz_1e21_V_per_m2": -2.3, "asymmetry": 0.0, "Vzz_axis": "along c", "isotope": "69Ga", "quadrupole_coupling_size_MHz": 9.51, "highest_NQR_line_MHz": 4.76}, "Ga3": {"Vzz_1e21_V_per_m2": -1.1, "asymmetry": 0.45, "Vzz_axis": "along c (towards a neighbouring Pd)", "isotope": "69Ga", "quadrupole_coupling_size_MHz": 4.53, "highest_NQR_line_MHz": 2.34}}}, "structure": {"cell": {"a": 4.27, "c": 10.366}, "sites": [["Ca", "2g", 0, 0.5, 0.2485], ["Pd", "1a", 0, 0, 0], ["Pd", "2g", 0, 0.5, 0.6309], ["Zn", "1b", 0.5, 0.5, 0], ["Ga", "1c", 0.5, 0.5, 0.5], ["Ga", "1d", 0, 0, 0.5], ["Ga", "2g", 0, 0.5, 0.8697]], "relaxed_in": "r²SCAN", "starting_structure": "a calculated one from the Alexandria database"}, "ground_state": {"method": "r²SCAN", "program": "our DFT code", "energy_above_hull_meV_per_atom": 35, "magnetic_order": "none"}, "notes_on_the_results": {"notes": ["At Ga1, a coarser mesh of k-points changes the gradient by 6%.", "At Ga3, a coarser mesh of k-points changes the gradient by 7%.", "By Löwdin's projections, Ga1's p orbital along the axis of Vzz holds 0.82 electrons, and the two across it 0.70 each on average; Ga2's p orbital along the axis of Vzz holds 0.82 electrons, and the two across it 0.70 each on average; Ga3's p orbital along the axis of Vzz holds 0.84 electrons, and the two across it 0.90 each on average. These counts move charge from anions to cations, so they compare only between sites with like neighbours, and to about 0.03 electron. In our tests an imbalance of under 0.2 electron followed the gradient poorly.", "The gradient at Pd1 and Pd2 is what is left of large parts that cancel. In our repeats of gradients over 0.3 × 10²¹ V/m² that passed our other checks, our DFT code's and VASP's sizes differed by over a quarter at 3 of 36 sites of Pd and 12 of 55 of Pt.", "At Ca, Pd1, Pd2 and Zn, a coarser mesh of k-points may change the gradient by up to a quarter, or by 0.04 × 10²¹ V/m² where it is small."]}, "run_times": {"this_property": ["Our DFT code, r²SCAN single point with electric field gradients (10 atoms, 2,250 k-points): 30 s on 16 vCPUs (AMD EPYC).", "Our DFT code, r²SCAN single point with electric field gradients (10 atoms, 968 k-points): 48 s on 4 vCPUs (AMD EPYC).", "Our DFT code, r²SCAN single point (10 atoms, 486 k-points): 37 s on 4 vCPUs (AMD EPYC).", "Together these used 14 vCPU-minutes."]}}